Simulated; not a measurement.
{"formula": "Ag2MgGaF7", "space_group": "Imma", "property": "infrared spectrum", "method": {"name": "r²SCAN, from the harmonic vibrations at Γ and the Born charges", "program": "dft", "known_error": "In our tests of r²SCAN on 200 measured infrared and Raman lines of 41 crystals, half of the frequencies were within 1.6% and nine in ten within 7%, soft ones worst, but no intensity was compared with a measurement."}, "notes": ["By symmetry, the optical modes are 6Ag + 4B1g + 5B2g + 6B3g, seen in Raman spectra alone; 13B1u + 11B2u + 10B3u, seen in infrared spectra alone; and 8Au, seen in neither.", "The lines are at their harmonic, transverse frequencies, and a negative one is imaginary. Stability away from Γ wasn't calculated. Intensities are areas, averaged over directions and for a mole of the formula as it's written. A relative one has the largest as 100, and is null where symmetry forbids the line. Brackets give the direction of the field that is absorbed. Only the main shares of the kinetic energy are given. A line with no motion named may still stretch bonds.", "The remaining notes are on the crystal's structure and ground state.", "r²SCAN puts Cu's and Ag's filled d levels too high, so such a compound's gap is typically 1 to 2 eV too narrow, and can close."], "caution": "Some of these results are doubtful; see the notes after them.", "structure": {"cell": {"a": 7.255, "b": 10.188, "c": 7.671}, "sites": [["Ag", "4a", 0, 0, 0], ["Ag", "4c", 0.25, 0.25, 0.25], ["Mg", "4d", 0.25, 0.25, 0.75], ["Ga", "4b", 0, 0, 0.5], ["F", "4e", 0, 0.25, 0.8454], ["F", "8h", 0, 0.0919, 0.2831], ["F", "16j", 0.1882, 0.1141, 0.5744]], "relaxed_in": "r²SCAN", "starting_structure": "a calculated one from the Materials Cloud three-dimensional crystals database, as copied in the data set Massive Atomic Diversity"}, "values": {"infrared_active_lines": 34, "strongest_line_cm-1": 246, "its_intensity_km_per_mol": 291, "total_intensity_km_per_mol": 2483, "highest_polar_longitudinal_frequency_cm-1": 596, "lines": [{"frequency_cm-1": -16, "symmetry": "B3u (∥ a)", "relative_intensity": 0, "raman_active": false, "kinetic_energy": "Ag 98%"}, {"frequency_cm-1": -13, "symmetry": "B1u (∥ c)", "relative_intensity": 6, "raman_active": false, "kinetic_energy": "Ag 86%"}, {"frequency_cm-1": 33, "symmetry": "B2u (∥ b)", "relative_intensity": 6, "raman_active": false, "kinetic_energy": "Ag 86%"}, {"frequency_cm-1": 34, "symmetry": "B1g", "relative_intensity": null, "raman_active": true, "kinetic_energy": "F 100%"}, {"frequency_cm-1": 43, "symmetry": "B1u (∥ c)", "relative_intensity": 4, "raman_active": false, "kinetic_energy": "Ag 89%"}, {"frequency_cm-1": 51, "symmetry": "Au", "relative_intensity": null, "raman_active": false, "kinetic_energy": "Ag 75%"}, {"frequency_cm-1": 63, "symmetry": "B2u (∥ b)", "relative_intensity": 0, "raman_active": false, "kinetic_energy": "Ag 57%, F 22%, Ga 21%"}, {"frequency_cm-1": 64, "symmetry": "Au", "relative_intensity": null, "raman_active": false, "kinetic_energy": "Ag 95%"}, {"frequency_cm-1": 65, "symmetry": "B3u (∥ a)", "relative_intensity": 1, "raman_active": false, "kinetic_energy": "Ag 91%"}, {"frequency_cm-1": 68, "symmetry": "B1u (∥ c)", "relative_intensity": 0, "raman_active": false, "kinetic_energy": "Ag 76%"}, {"frequency_cm-1": 83, "symmetry": "B2u (∥ b)", "relative_intensity": 11, "raman_active": false, "kinetic_energy": "Ag 50%, F 30%"}, {"frequency_cm-1": 91, "symmetry": "B3g", "relative_intensity": null, "raman_active": true, "kinetic_energy": "F 100%"}, {"frequency_cm-1": 112, "symmetry": "B1u (∥ c)", "relative_intensity": 10, "raman_active": false, "kinetic_energy": "Ag 43%, F 33%"}, {"frequency_cm-1": 114, "symmetry": "B3u (∥ a)", "relative_intensity": 15, "raman_active": false, "kinetic_energy": "Ag 50%, F 27%"}, {"frequency_cm-1": 134, "symmetry": "B2u (∥ b)", "relative_intensity": 4, "raman_active": false, "kinetic_energy": "F 56%, Ag 36%"}, {"frequency_cm-1": 140, "symmetry": "Au", "relative_intensity": null, "raman_active": false, "kinetic_energy": "Ga 36%, F 36%, Ag 24%"}, {"frequency_cm-1": 145, "symmetry": "B1u (∥ c)", "relative_intensity": 15, "raman_active": false, "kinetic_energy": "F 47%, Ag 36%, Ga 17%"}, {"frequency_cm-1": 147, "symmetry": "B3u (∥ a)", "relative_intensity": 0, "raman_active": false, "kinetic_energy": "F 81%"}, {"frequency_cm-1": 149, "symmetry": "B3g", "relative_intensity": null, "raman_active": true, "kinetic_energy": "F 100%"}, {"frequency_cm-1": 153, "symmetry": "Ag", "relative_intensity": null, "raman_active": true, "kinetic_energy": "F 100%"}, {"frequency_cm-1": 155, "symmetry": "B2g", "relative_intensity": null, "raman_active": true, "kinetic_energy": "F 100%"}, {"frequency_cm-1": 160, "symmetry": "B1g", "relative_intensity": null, "raman_active": true, "kinetic_energy": "F 100%"}, {"frequency_cm-1": 173, "symmetry": "B1u (∥ c)", "relative_intensity": 10, "raman_active": false, "kinetic_energy": "F 54%, Ga 32%"}, {"frequency_cm-1": 185, "symmetry": "B2g", "relative_intensity": null, "raman_active": true, "kinetic_energy": "F 100%"}, {"frequency_cm-1": 185, "symmetry": "B2u (∥ b)", "relative_intensity": 33, "raman_active": false, "kinetic_energy": "F 59%, Ga 34%"}, {"frequency_cm-1": 189, "symmetry": "Au", "relative_intensity": null, "raman_active": false, "kinetic_energy": "F 99%"}, {"frequency_cm-1": 204, "symmetry": "B3u (∥ a)", "relative_intensity": 6, "raman_active": false, "kinetic_energy": "F 48%, Mg 35%, Ga 15%"}, {"frequency_cm-1": 205, "symmetry": "Ag", "relative_intensity": null, "raman_active": true, "kinetic_energy": "F 100%"}, {"frequency_cm-1": 213, "symmetry": "B2u (∥ b)", "relative_intensity": 1, "raman_active": false, "kinetic_energy": "F 86%"}, {"frequency_cm-1": 214, "symmetry": "Au", "relative_intensity": null, "raman_active": false, "kinetic_energy": "F 78%, Mg 17%"}, {"frequency_cm-1": 240, "symmetry": "B3g", "relative_intensity": null, "raman_active": true, "kinetic_energy": "F 100%"}, {"frequency_cm-1": 241, "symmetry": "B1g", "relative_intensity": null, "raman_active": true, "kinetic_energy": "F 100%"}, {"frequency_cm-1": 242, "symmetry": "B3u (∥ a)", "relative_intensity": 0, "raman_active": false, "kinetic_energy": "F 85%"}, {"frequency_cm-1": 243, "symmetry": "B1u (∥ c)", "relative_intensity": 32, "raman_active": false, "kinetic_energy": "F 74%, Ga 18%"}, {"frequency_cm-1": 246, "symmetry": "B3u (∥ a)", "relative_intensity": 100, "raman_active": false, "kinetic_energy": "F 57%, Mg 30%"}, {"frequency_cm-1": 251, "symmetry": "Au", "relative_intensity": null, "raman_active": false, "kinetic_energy": "F 70%, Mg 20%"}, {"frequency_cm-1": 272, "symmetry": "B2u (∥ b)", "relative_intensity": 99, "raman_active": false, "kinetic_energy": "F 64%, Ga 26%"}, {"frequency_cm-1": 272, "symmetry": "B1u (∥ c)", "relative_intensity": 2, "raman_active": false, "kinetic_energy": "F 58%, Ga 31%"}, {"frequency_cm-1": 290, "symmetry": "B2u (∥ b)", "relative_intensity": 1, "raman_active": false, "kinetic_energy": "F 77%, Ga 20%"}, {"frequency_cm-1": 303, "symmetry": "Ag", "relative_intensity": null, "raman_active": true, "kinetic_energy": "F 100%"}, {"frequency_cm-1": 304, "symmetry": "B1u (∥ c)", "relative_intensity": 12, "raman_active": false, "kinetic_energy": "F 93%"}, {"frequency_cm-1": 307, "symmetry": "B2g", "relative_intensity": null, "raman_active": true, "kinetic_energy": "F 100%"}, {"frequency_cm-1": 317, "symmetry": "Ag", "relative_intensity": null, "raman_active": true, "kinetic_energy": "F 100%"}, {"frequency_cm-1": 321, "symmetry": "B3g", "relative_intensity": null, "raman_active": true, "kinetic_energy": "F 100%"}, {"frequency_cm-1": 381, "symmetry": "B3g", "relative_intensity": null, "raman_active": true, "kinetic_energy": "F 100%", "motion": "stretches Ga–F"}, {"frequency_cm-1": 390, "symmetry": "B2g", "relative_intensity": null, "raman_active": true, "kinetic_energy": "F 100%", "motion": "stretches Mg–F"}, {"frequency_cm-1": 391, "symmetry": "B2u (∥ b)", "relative_intensity": 24, "raman_active": false, "kinetic_energy": "Mg 73%, Ga 19%", "motion": "stretches Mg–F"}, {"frequency_cm-1": 404, "symmetry": "B1u (∥ c)", "relative_intensity": 53, "raman_active": false, "kinetic_energy": "Mg 71%, Ga 21%", "motion": "stretches Mg–F"}, {"frequency_cm-1": 404, "symmetry": "B3u (∥ a)", "relative_intensity": 32, "raman_active": false, "kinetic_energy": "Mg 55%, Ga 27%, F 17%", "motion": "stretches Mg–F"}, {"frequency_cm-1": 404, "symmetry": "Au", "relative_intensity": null, "raman_active": false, "kinetic_energy": "Mg 53%, Ga 30%, F 17%", "motion": "stretches Mg–F"}, {"frequency_cm-1": 406, "symmetry": "Ag", "relative_intensity": null, "raman_active": true, "kinetic_energy": "F 100%", "motion": "stretches Ga–F"}, {"frequency_cm-1": 424, "symmetry": "B1g", "relative_intensity": null, "raman_active": true, "kinetic_energy": "F 100%", "motion": "stretches Ga–F and Mg–F"}, {"frequency_cm-1": 440, "symmetry": "B1u (∥ c)", "relative_intensity": 87, "raman_active": false, "kinetic_energy": "Mg 80%, F 16%", "motion": "stretches Mg–F"}, {"frequency_cm-1": 447, "symmetry": "B2u (∥ b)", "relative_intensity": 8, "raman_active": false, "kinetic_energy": "F 79%, Ga 21%", "motion": "stretches Ga–F"}, {"frequency_cm-1": 454, "symmetry": "B1u (∥ c)", "relative_intensity": 36, "raman_active": false, "kinetic_energy": "F 75%, Ga 16%", "motion": "stretches Ga–F"}, {"frequency_cm-1": 508, "symmetry": "B3u (∥ a)", "relative_intensity": 96, "raman_active": false, "kinetic_energy": "F 64%, Mg 35%", "motion": "stretches Mg–F"}, {"frequency_cm-1": 518, "symmetry": "B2g", "relative_intensity": null, "raman_active": true, "kinetic_energy": "F 100%", "motion": "stretches Mg–F and Ga–F"}, {"frequency_cm-1": 529, "symmetry": "B2u (∥ b)", "relative_intensity": 97, "raman_active": false, "kinetic_energy": "F 82%", "motion": "stretches Ga–F"}, {"frequency_cm-1": 534, "symmetry": "B1u (∥ c)", "relative_intensity": 20, "raman_active": false, "kinetic_energy": "F 81%", "motion": "stretches Ga–F"}, {"frequency_cm-1": 550, "symmetry": "Au", "relative_intensity": null, "raman_active": false, "kinetic_energy": "F 83%", "motion": "stretches Ga–F and Mg–F"}, {"frequency_cm-1": 562, "symmetry": "B3u (∥ a)", "relative_intensity": 34, "raman_active": false, "kinetic_energy": "F 83%", "motion": "stretches Ga–F and Mg–F"}, {"frequency_cm-1": 566, "symmetry": "B3g", "relative_intensity": null, "raman_active": true, "kinetic_energy": "F 100%", "motion": "stretches Ga–F"}, {"frequency_cm-1": 583, "symmetry": "Ag", "relative_intensity": null, "raman_active": true, "kinetic_energy": "F 100%", "motion": "stretches Ga–F"}]}, "ground_state": {"method": "r²SCAN", "program": "dft", "energy_above_hull_meV_per_atom": 0, "magnetic_order": "none"}, "notes_on_the_results": {"notes": ["The second strongest line, at 272 cm⁻¹, is 99% as strong as the strongest, so a small error could make them change places.", "The Born charges, as means over directions and each element's atoms, are 1.37 for Ag, 2.14 for Mg, 3.06 for Ga and −1.13 for F.", "The lowest vibration at Γ, at 16i cm⁻¹, is too near zero to tell whether the crystal would distort."]}, "run_times": {"this_property": ["r²SCAN DFPT Γ-point phonons, permittivity and Born charges with their ground state (22 atoms, 72 k-points, further k-points of its own for the field's response): 91 s on 16 vCPUs (AMD EPYC)."]}}